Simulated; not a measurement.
{"formula": "C12H8CdCl2N2", "space_group": "C2/c", "property": "band gap", "method": {"name": "HSE06, without phonons or spin–orbit coupling, but for the values that name the coupling", "program": "dft", "known_error": "In our tests on 150 semiconductors to which it gave 1 to 4 eV, HSE06 missed the measured gap by 0.3 eV on average, and was up to about 1 eV too narrow in ionic ones."}, "notes": ["HSE06's band edges were sought on its k-mesh, at points where the ground state's bands lie at or near their edges, and where its own levels pointed to a narrower gap. So a place that symmetry doesn't fix is usually taken from those bands, and is only rough.", "Coordinates of k are in the reciprocal axes of the conventional cell."], "structure": {"cell": {"a": 16.267, "b": 10.485, "c": 7.168, "beta": 107.71}, "sites": [["N", "8f", 0.0763, 0.2447, 0.3992], ["H", "8f", 0.0705, 0.1919, 0.8765], ["H", "8f", 0.1746, 0.339, 0.5973], ["H", "8f", 0.1955, 0.0701, 0.0929], ["H", "8f", 0.2581, 0.1393, 0.7282], ["Cd", "4e", 0, 0.4276, 0.25], ["C", "8f", 0.0391, 0.1025, 0.8197], ["C", "8f", 0.0409, 0.132, 0.326], ["C", "8f", 0.081, 0.0142, 0.3953], ["C", "8f", 0.1507, 0.2456, 0.541], ["C", "8f", 0.1619, 0.0184, 0.5399], ["C", "8f", 0.1966, 0.1341, 0.6142], ["Cl", "8f", 0.1002, 0.4242, 0.0046]], "relaxed_in": "r²SCAN+rVV10", "starting_structure": "a measured one from the Crystallography Open Database"}, "values": {"band_gap_eV": 3.53, "gap_type": "indirect, but nearly direct", "valence_top_at": "near k = (0.52, 0, −0.11)", "conduction_bottom_at": "zone-boundary point k = (1, 0, 0)", "least_direct_gap_eV": 3.55, "least_direct_gap_at": "zone-boundary point k = (1, 0, 0)", "band_gap_with_spin_orbit_eV": 3.53}, "ground_state": {"method": "r²SCAN+rVV10", "program": "dft", "energy_above_hull_meV_per_atom": 185, "band_gap_eV": 2.88, "magnetic_order": "none"}, "notes_on_the_results": {"notes": ["At their nearest, the two edges' k-points lie 0.25 Å⁻¹ apart.", "Spin–orbit coupling doesn't change the gap in r²SCAN on this structure, and so is taken not to change HSE06's."]}, "run_times": {"this_property": ["HSE06 single point with band energies (50 atoms, 30 k-points, bands at 5 k-points): 42 s on 32 vCPUs (AMD EPYC).", "r²SCAN single point, 2 runs (50 atoms): 6 s (24 k-points) and 14 s (72 k-points) on 16 vCPUs (AMD EPYC).", "r²SCAN single point with band energies, 3 runs (50 atoms, 24 k-points): from 10 s (bands at 17 k-points) to 14 s (bands at 69 k-points) on 16 vCPUs (AMD EPYC), summing to 35 s.", "r²SCAN+SOC single point with band energies (50 atoms, 24 k-points, with a search for the band edges over many further k-points): 34 s on 16 vCPUs (AMD EPYC).", "Together these used 46 vCPU-minutes.", "Of these, the runs added for a study of the band edges with spin–orbit coupling (methods run: r²SCAN, r²SCAN+SOC) used 24 vCPU-minutes.", "A calculation may also rest on runs that weren't added for it."]}}